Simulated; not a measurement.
{"formula": "BAs", "crystal": "BAs", "space_group": "F-43m", "property": "how much a point defect lowers the lattice thermal conductivity", "of": {"defect": "Sb on B's site", "site": "4a (0, 0, 0)", "charge": 2, "unpaired_electrons": 0, "guest's_distance_from_that_site_in_r²SCAN_Å": 0.01, "masses_amu": {"Sb": 121.8, "B": 10.8}, "1e20_per_cm3_as_percent_of_the_atoms": 0.14}, "series": ["Defects on B's site in BAs, at a charge of +2, as scatterers of heat", "Sb on B's site in BAs, at each charge, as a scatterer of heat", "Sb on B's site in different crystals, at a charge of +2, as a scatterer of heat"], "method": {"programs": "VASP 6.6.1 for the forces, phono3py 4.13 for three-phonon scattering and the Boltzmann equation, FourPhonon 1.3 for four-phonon scattering, and our own scripts for the sum over the three lowest branches, isotope scattering (by Tamura's formula), relaxations, force constants and T-matrix", "steps": ["The defect's spin and starting structure were taken from a separate search of ours in VASP, among several structures. By that search's energies in r²SCAN, set against HSE06's band edges, this is its stable charge for Fermi levels from 0 to 0.94 eV above the valence-band top, in a gap of 1.83 eV.", "It was relaxed in r²SCAN in supercells of 64 and 216 sites, and from r²SCAN's structure in HSE06 and in PBEsol in 64, each at that method's own lattice constants, in a uniform background charge. Since one k-point can distort a defect in the small supercell, r²SCAN relaxed it there with 4 symmetric ones, and the force that one alone then leaves was taken out of the other two methods' relaxations. Its distances and stretching constants are given for the large supercell in r²SCAN, and for the small one in the other two.", "In each of those, force constants were calculated for the guest and its first neighbours, and for any far-moved or spin-bearing atoms and their neighbours, by moves of ±0.02 Å, with symmetry used for equivalent atoms. HSE06 and PBEsol take the change from the small supercell to the large one from r²SCAN. Further out, to about 9 Å, the change in the force constants comes from the defect's strain and the pure crystal's third-order constants.", "Each phonon's rate of scattering is the T-matrix's, which holds to all orders for one defect in an endless crystal (after Mingo and others, 2010). It's averaged over the defect's orientations, multiplied by the concentration, and added to the phonon's other rates. A rate that is given for a frequency is a weighted mean over the phonons within about 12% of it, each scaled to it as the fourth power (or within about 20% and as the square, for the pure crystal's). So near a sharp resonance it can be far from the rate at that very frequency. Mass and bonds interfere, so their separate parts don't add up to the whole. A resonance here is a frequency at which one scattering channel's phase shift rises through an odd multiple of π/2, where that channel scatters as strongly as it can. It may be sharp or very broad, and is counted only if the shift goes on by at least 0.1π before it falls back. The shifts are found with the crystal's spectrum smoothed over about 0.2% of its highest frequency, so a resonance that needs a sharper feature of that spectrum, such as a flat band's edge, isn't counted. In 200 tests on coarser grids of frequencies and wavevectors, 96% gave the same result within 3%. In the others the lowest resonance moved by up to 60%, or was found on only one grid.", "The pure crystal was relaxed in each method, at 0 K and with no thermal expansion. HSE06's was relaxed in r²SCAN with the hybrid's change in the forces and stress added, as found in a supercell of 64 atoms.", "Its harmonic force constants come from moving each atom by ±0.02 Å, in r²SCAN in a supercell of 216 atoms. HSE06's and PBEsol's are those, plus the method's own difference from r²SCAN in 64 atoms. Each supercell has one k-point, away from Γ, and a cutoff of 420 eV. The dipoles' long-range part has VASP's Born charges in PBEsol, and the electronic permittivity in r²SCAN from our DFT code.", "Its third- and fourth-order constants were fitted to the forces in small, randomly shaken supercells, in r²SCAN and in PBEsol. HSE06 has no fit of its own. It takes r²SCAN's, with the third order multiplied by 1.04, the ratio of the two methods' cubic forces in one shaken supercell.", "The conductivity is the lattice's alone, with three-phonon, four-phonon and natural isotope scattering, and is a mean over directions unless one is named. Relaxation times were summed over a mesh of 29,791 wavevectors, except in the three lowest branches, which our own script summed over 6,000 distinct ones that crowd towards Γ. There the three- and four-phonon rates are interpolated, with the three-phonon ones near Γ calculated on meshes two and four times as fine. For longer waves than were calculated, both are taken to fall as the square of the frequency. What the full solution of the Boltzmann equation adds to the relaxation times' result was taken from a mesh of 9,261 wavevectors, and the tunnelling between branches was added."], "known_error": "This method missed our pass mark against measurements at 300 K. For 11 impurities that give few free carriers, r²SCAN's added thermal resistivity is typically off by a factor of 1.6, either way, where the mark was 1.5. The worst three are off by 2.5 to 3, and the conductivity itself typically by 22%. Of 21 pairs of their samples that differ clearly, 15 are in the right order. A twelfth impurity gave no result. It's much worse for dopants that give free carriers. For five in Si, 3C-SiC and GaN, the measured added resistivity is typically four times r²SCAN's, and can be far more, probably because the carriers' own scattering is left out. So these values aren't those of a crystal with that many free carriers. The change in the force constants is cut off beyond the nearest atoms, in every method alike. Against r²SCAN's own forces for a frozen sound wave, on ten dopants, that put the bonds' part of the scattering off by about 10% in the middle of the acoustic band, and by a typical factor of 1.5 (2.7 at worst) at the lowest frequencies tested, either way. Against published calculations of 12 defects, r²SCAN's added resistivity is within 40% for nine. For three shallow dopants it's about two to four times smaller than theirs, which we haven't explained."}, "results": {"r²SCAN": {"mean_conductivity_at_300_K_without_free_carriers_W_per_m_K": {"pure": 1450, "1e17 per cm³": 1410, "1e18 per cm³": 1180, "1e19 per cm³": 532, "1e20 per cm³": 135, "1e21 per cm³": 37.0}, "defects_per_cm3_that_lower_it_by": {"a tenth": 4.8e+17, "half": 5.3e+18}, "with_1e20_defects_per_cm3": {"fall_at_300_K_percent": 91, "added_thermal_resistivity_at_300_K_m_K_per_kW": 6.7, "conductivity_at_300_K_with_part_of_the_scattering_W_per_m_K": {"the change of mass alone": 135, "the change of the bonds alone": 187}, "other_conductivities_W_per_m_K": {"at 200 K": {"pure": 2620, "with_defects": 170}, "at 400 K": {"pure": 882, "with_defects": 117}, "at 600 K": {"pure": 435, "with_defects": 95.0}, "with boundaries that limit free paths to 20 nm, at 300 K": {"pure": 24.7, "with_defects": 18.2}, "with boundaries that limit free paths to 100 nm, at 300 K": {"pure": 111, "with_defects": 46.5}, "with boundaries that limit free paths to 1000 nm, at 300 K": {"pure": 617, "with_defects": 86.5}}, "below_which_half_of_the_heat_is_carried_by_relaxation_times_at_300_K": {"frequency_THz": {"pure": 5.7}, "free_path_nm": {"pure": 870}}, "mean_scattering_rates_of_phonons_at_300_K_per_ns": {"1.5 THz": {"by_the_defects": 0.91, "by_their_mass_alone": 0.64, "by_their_bonds_alone": 0.15, "in_the_pure_crystal": 3.8}, "2 THz": {"by_the_defects": 4.6, "by_their_mass_alone": 2.7, "by_their_bonds_alone": 0.54, "in_the_pure_crystal": 7.9}, "3 THz": {"by_the_defects": 250, "by_their_mass_alone": 39, "by_their_bonds_alone": 4.9, "in_the_pure_crystal": 8.1}, "4 THz": {"by_the_defects": 73, "by_their_mass_alone": 130, "by_their_bonds_alone": 63, "in_the_pure_crystal": 4.7}, "6 THz": {"by_the_defects": 62, "by_their_mass_alone": 36, "by_their_bonds_alone": 57, "in_the_pure_crystal": 3.8}, "8 THz": {"by_the_defects": 42, "by_their_mass_alone": 52, "by_their_bonds_alone": 28, "in_the_pure_crystal": 9.2}}}, "lowest_resonance": {"frequency_THz": 3.1}, "the_guest's_neighbours": [{"to": "4 As", "distance_Å": 2.46, "stretching_constant_eV_per_Å2": 12.5}], "B's_neighbours_in_the_pure_crystal": [{"to": "4 As", "distance_Å": 2.07, "stretching_constant_eV_per_Å2": 8.2}], "principal_stiffnesses_against_moving_that_atom_alone_eV_per_Å2": {"Sb": [20.0, 20.0, 20.0], "B in the pure crystal": [16.8, 16.8, 16.8]}}, "HSE06": {"mean_conductivity_at_300_K_without_free_carriers_W_per_m_K": {"pure": 1620, "1e17 per cm³": 1580, "1e18 per cm³": 1300, "1e19 per cm³": 570, "1e20 per cm³": 143, "1e21 per cm³": 38.5}, "defects_per_cm3_that_lower_it_by": {"a tenth": 4.4e+17, "half": 4.9e+18}, "with_1e20_defects_per_cm3": {"fall_at_300_K_percent": 91, "added_thermal_resistivity_at_300_K_m_K_per_kW": 6.4, "conductivity_at_300_K_with_part_of_the_scattering_W_per_m_K": {"the change of mass alone": 145, "the change of the bonds alone": 202}, "other_conductivities_W_per_m_K": {"at 200 K": {"pure": 2810, "with_defects": 180}, "at 400 K": {"pure": 1010, "with_defects": 124}, "at 600 K": {"pure": 505, "with_defects": 101}, "with boundaries that limit free paths to 20 nm, at 300 K": {"pure": 25.3, "with_defects": 18.7}, "with boundaries that limit free paths to 100 nm, at 300 K": {"pure": 114, "with_defects": 48.2}, "with boundaries that limit free paths to 1000 nm, at 300 K": {"pure": 657, "with_defects": 90.5}}, "below_which_half_of_the_heat_is_carried_by_relaxation_times_at_300_K": {"frequency_THz": {"pure": 5.8}, "free_path_nm": {"pure": 960}}, "mean_scattering_rates_of_phonons_at_300_K_per_ns": {"1.5 THz": {"by_the_defects": 0.87, "by_their_mass_alone": 0.6, "by_their_bonds_alone": 0.14, "in_the_pure_crystal": 3.2}, "2 THz": {"by_the_defects": 4.4, "by_their_mass_alone": 2.5, "by_their_bonds_alone": 0.51, "in_the_pure_crystal": 6.8}, "3 THz": {"by_the_defects": 240, "by_their_mass_alone": 35, "by_their_bonds_alone": 4.5, "in_the_pure_crystal": 7.6}, "4 THz": {"by_the_defects": 73, "by_their_mass_alone": 130, "by_their_bonds_alone": 60, "in_the_pure_crystal": 4.7}, "6 THz": {"by_the_defects": 63, "by_their_mass_alone": 37, "by_their_bonds_alone": 59, "in_the_pure_crystal": 3.5}, "8 THz": {"by_the_defects": 40, "by_their_mass_alone": 47, "by_their_bonds_alone": 27, "in_the_pure_crystal": 8.4}}}, "lowest_resonance": {"frequency_THz": 3.1}, "the_guest's_neighbours": [{"to": "4 As", "distance_Å": 2.44, "stretching_constant_eV_per_Å2": 13.8}], "B's_neighbours_in_the_pure_crystal": [{"to": "4 As", "distance_Å": 2.06, "stretching_constant_eV_per_Å2": 8.9}], "principal_stiffnesses_against_moving_that_atom_alone_eV_per_Å2": {"Sb": [20.8, 20.8, 20.8], "B in the pure crystal": [17.8, 17.8, 17.8]}}, "PBEsol": {"mean_conductivity_at_300_K_without_free_carriers_W_per_m_K": {"pure": 1250, "1e17 per cm³": 1220, "1e18 per cm³": 1060, "1e19 per cm³": 518, "1e20 per cm³": 138, "1e21 per cm³": 36.7}, "defects_per_cm3_that_lower_it_by": {"a tenth": 6e+17, "half": 6.7e+18}, "with_1e20_defects_per_cm3": {"fall_at_300_K_percent": 89, "added_thermal_resistivity_at_300_K_m_K_per_kW": 6.5, "conductivity_at_300_K_with_part_of_the_scattering_W_per_m_K": {"the change of mass alone": 140, "the change of the bonds alone": 188}, "other_conductivities_W_per_m_K": {"at 200 K": {"pure": 2250, "with_defects": 173}, "at 400 K": {"pure": 770, "with_defects": 119}, "at 600 K": {"pure": 382, "with_defects": 95.0}, "with boundaries that limit free paths to 20 nm, at 300 K": {"pure": 24.3, "with_defects": 18.0}, "with boundaries that limit free paths to 100 nm, at 300 K": {"pure": 108, "with_defects": 46.6}, "with boundaries that limit free paths to 1000 nm, at 300 K": {"pure": 569, "with_defects": 87.5}}, "below_which_half_of_the_heat_is_carried_by_relaxation_times_at_300_K": {"frequency_THz": {"pure": 5.4}, "free_path_nm": {"pure": 840}}, "mean_scattering_rates_of_phonons_at_300_K_per_ns": {"1.5 THz": {"by_the_defects": 1.2, "by_their_mass_alone": 0.72, "by_their_bonds_alone": 0.19, "in_the_pure_crystal": 3.5}, "2 THz": {"by_the_defects": 7.0, "by_their_mass_alone": 3.1, "by_their_bonds_alone": 0.73, "in_the_pure_crystal": 7.3}, "3 THz": {"by_the_defects": 270, "by_their_mass_alone": 53, "by_their_bonds_alone": 8.3, "in_the_pure_crystal": 6.9}, "4 THz": {"by_the_defects": 70, "by_their_mass_alone": 96, "by_their_bonds_alone": 100, "in_the_pure_crystal": 4.9}, "6 THz": {"by_the_defects": 54, "by_their_mass_alone": 32, "by_their_bonds_alone": 46, "in_the_pure_crystal": 4.0}, "8 THz": {"by_the_defects": 36, "by_their_mass_alone": 43, "by_their_bonds_alone": 25, "in_the_pure_crystal": 11}}}, "lowest_resonance": {"frequency_THz": 2.9}, "the_guest's_neighbours": [{"to": "4 As", "distance_Å": 2.46, "stretching_constant_eV_per_Å2": 12.7}], "B's_neighbours_in_the_pure_crystal": [{"to": "4 As", "distance_Å": 2.07, "stretching_constant_eV_per_Å2": 8.4}], "principal_stiffnesses_against_moving_that_atom_alone_eV_per_Å2": {"Sb": [18.8, 18.8, 18.8], "B in the pure crystal": [16.6, 16.6, 16.6]}}}, "agreement": "At 300 K, 1e20 of these defects per cm³ lower the mean conductivity by 91% in r²SCAN, 91% in HSE06 and 89% in PBEsol. So the methods agree closely on the added resistivity, whose largest value is 1.05 times the smallest. Beside that of the B that it replaces, the guest's mean stiffness is 19% higher in r²SCAN, 17% higher in HSE06 and 13% higher in PBEsol. In every method the changes of mass and of the bonds scatter about equally. The lowest resonance is at 3.1 THz in r²SCAN, 3.1 THz in HSE06 and 2.9 THz in PBEsol.", "structure": {"host": {"cell_in_Å": {"r²SCAN": {"a": 4.787}, "HSE06": {"a": 4.768}, "PBEsol": {"a": 4.778}}, "sites_in_r²SCAN": [["B", "4a", 0.0, 0.0, 0.0], ["As", "4c", 0.25, 0.25, 0.25]], "starting_structure": "a measured one from the Crystallography Open Database"}, "the_guest's_place_in_r²SCAN_as_fractions_of_the_cell": [0.999, 0.999, 0.001], "nearby_atoms_in_r²SCAN_in_Å_from_the_guest_with_x_along_a_and_y_in_the_plane_of_a_and_b": [["Sb", 0.0, 0.0, 0.0], ["As", 1.43, 1.43, 1.41], ["As", -1.42, -1.42, 1.42], ["As", -1.41, 1.43, -1.43], ["As", 1.43, -1.41, -1.43], ["B", -2.46, -2.46, -0.02], ["B", 0.02, -2.46, 2.46], ["B", -2.46, 0.02, 2.46], ["B", -2.45, -0.01, -2.46], ["B", 2.46, -0.01, 2.45], ["B", 2.46, -2.45, 0.01], ["B", -0.01, -2.45, -2.46], ["B", -2.45, 2.46, 0.01], ["B", -0.01, 2.46, 2.45], ["B", 2.46, 2.46, -0.02], ["B", 0.02, 2.46, -2.46], ["B", 2.46, 0.02, -2.46]]}, "notes": {"on all the methods": ["These values are for this defect alone, spread at random, with no clusters or precipitates. The higher concentrations may be far more than the crystal can dissolve.", "A charged defect comes with free carriers or with other defects that balance its charge, and their own scattering is left out, as is any heat that carriers conduct. For a shallow dopant, the free carriers can scatter more than the dopant does.", "Spin–orbit coupling is left out.", "In r²SCAN, the added resistivity at 1e20 per cm³ changes by 4.3% without the finest mesh of wavevectors, by relaxation times.", "In the small supercell, one k-point leaves a force of up to 0.20 eV/Å in r²SCAN on the structure that was relaxed with several. So the defect feels its periodic images strongly there, and the other methods' differences from r²SCAN are less sure.", "The pure crystal's own force constants and scattering rates were calculated once beforehand, in 80 core-hours, which the runs below leave out.", "VASP prints its BRMIX warning once in a charged cell's first, rough run, since that starts from neutral atoms' density. That one is harmless."]}, "run_times": ["r²SCAN relaxation in VASP, 2 runs (64 to 216 atoms): 513 to 774 s each on 32 vCPUs (AMD EPYC).", "r²SCAN relaxation in VASP (64 atoms): 55 s on 16 vCPUs (AMD EPYC).", "r²SCAN force constants in VASP (64 atoms): 501 s on 16 vCPUs (Intel Xeon).", "the change in the force constants, and the supercell's stability, 4 runs: 1 to 3 s each on 4 vCPUs (AMD EPYC, Intel Xeon).", "r²SCAN force constants in VASP, 2 runs (216 atoms): 504 to 1,395 s each on 32 vCPUs (AMD EPYC).", "the T-matrix, and the Boltzmann equation in phono3py, 3 runs: 262 to 471 s each on 16 vCPUs (AMD EPYC, Intel Xeon).", "the scattering's phase shifts, for any resonances, 3 runs: 85 to 93 s each on 16 vCPUs (AMD EPYC, Intel Xeon).", "HSE06 relaxation in VASP (64 atoms): 230 s on 16 vCPUs (AMD EPYC).", "HSE06 force constants in VASP (64 atoms): 1,186 s on 16 vCPUs (Intel Xeon).", "PBEsol relaxation in VASP (64 atoms): 35 s on 16 vCPUs (AMD EPYC).", "PBEsol force constants in VASP (64 atoms): 131 s on 16 vCPUs (Intel Xeon)."]}